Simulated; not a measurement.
{"material": "Ag(001) on Ga₂O₃(100) (β-gallia structure)", "family": "metal films on oxides and halides", "design": {"metal": "Ag(001)", "substrate": "Ga2O3(100)"}, "interface": "Ag(001) on Ga₂O₃(100) (β-gallia structure)", "metal_structure": "fcc", "model": "A clean film on a clean face, at 0 K. It is strained to a common cell with at least six of its atoms to a layer, and never to a smaller one or a multiple of that, even where the two lattices match, so it usually meets the face at many different sites. The work of adhesion is the work to part them, or twice the metal's surface energy if that is less. The contact angle follows from it by the Young–Dupré equation.", "method": "r²SCAN+rVV10 with PAW at 450 eV, in the DFT code. The learned potential PET-MAD searched for the face's reconstruction and the film's placing, and DFT relaxed the lowest that it found, with the ceramic's lower half held and the film's outer layers rigid. There is no dipole correction. Each material's crystal and surface energy, and an insulator's band edges, were calculated once beforehand, and aren't among this design's timed runs.", "check_against_measurements": {"summary": "The work of adhesion was compared with published wetting, mostly read at second hand (Harding 1970, Ogino 1973, Li 1992, Gladkikh 2015, and others). Nearly all is of liquid drops, whose works were divided by 0.78, the median ratio of the liquids' measured tensions to the calculated surface energies. On 46 pairs, changes were 0.73 J/m² off, against 0.84 for predicting none, but changes of substrate alone were no better than predicting none, and Fe, Co and Ni on silica came out about 1 J/m² too low. So the least change is supported only for a change of metal. A single contact angle, fitted to all pairs, does better, at 0.60. Pairs that reacted in the laboratory were left out, though some are allowed here, such as Ti on MgO. The angle was not scored, and the height and the barrier are unchecked. Three pairs that were found later, on Y₂O₃ and BaTiO₃, were missed by 0.4 to 0.6 J/m², and leave those figures nearly as they are. Only 16 of the listed crystals were compared, so the rest are unchecked, as are films of Sb, Bi and compounds.", "properties": {"work of adhesion": {"bar": "missed, with an error in a change of 0.73 J/m² where at most 0.45 was allowed, and 73% of signs right where 80% were needed", "least_change_taken_as_resolved": "0.8 J/m²"}}, "failed": {"a work of adhesion's change between two substrates": "an error in a change of 0.68 J/m², against a bar of 0.45 and 0.60 for predicting no change"}}, "known_limit": "The work to part is the strained film's, while the metal's surface energy is the unstrained one. The contact angle, the cap on the work of adhesion and any interface energy therefore mix the two, and may be biased where the strain changes the film's area by over 5%, as it does in this cell. The size of that bias wasn't calculated.", "warnings": ["A barrier below about 1 eV may be no barrier at all, since r²SCAN's Fermi level stops near its own conduction edge, which lies up to 0.8 eV below HSE06's."], "work_of_adhesion_J_per_m2": 0.72, "work_to_part_J_per_m2": 0.72, "work_to_part_before_sides_relax_J_per_m2": 0.76, "work_to_part_by_PET_MAD_J_per_m2": 0.39, "given_back_as_sides_relax_J_per_m2": {"film": 0.01, "ceramic": 0.03}, "contact_angle_degrees": 116, "metal_surface_energy_J_per_m2": 1.29, "ceramic_surface_energy_mean_of_both_faces_J_per_m2": 0.88, "first_layer_above_highest_ceramic_atom_angstrom": 2.54, "first_layer_to_nearest_ceramic_atom": {"Ag–O": {"least_angstrom": 2.6, "mean_angstrom": 2.84, "film_atoms": 9, "film_atoms_near_the_least": 6, "near_means_within_angstrom": 0.35}, "Ag–Ga": {"least_angstrom": 2.81, "mean_angstrom": 3.29, "film_atoms": 9, "film_atoms_near_the_least": 3, "near_means_within_angstrom": 0.35}}, "in_the_top_angstrom_of_a_cell_of_the_bare_face": "2 O and 2 Ga", "area_angstrom2": 70.3, "film_principal_strains": [-0.0079, -0.0522], "angle_as_laid_between_film_shortest_in_plane_bond_and_face_shortest_repeat_degrees": 43.7, "k_mesh": [3, 3, 1], "electron_barrier_with_HSE06_edges_eV": 0.52, "ceramic_HSE06_gap_on_its_mesh_eV": 4.26, "barrier_range_over_the_middle_atoms_eV": 0.55, "barrier_definition": "The bulk's HSE06 conduction edge, lined up on the electrostatic potential at the slab's middle atoms, less the slab's r²SCAN+rVV10 Fermi level. The range is the span of those atoms' line-ups. That span is between single sites of a thin, relaxed slab, and isn't the mean's error. In 173 test designs the innermost atoms alone moved the mean by at most about 0.25 eV.", "bulk_HSE06_and_r2SCAN_edges_seconds_on_16_CPUs": 66, "crystals": ["Ga₂O₃ is indexed in C2/m, with a = 12.210 Å, b = 3.032 Å, c = 5.794 Å, β = 103.8°, as DFT relaxed it."], "structure_relaxed_by_PET_MAD": {"cell_angstrom": [[6.065, 5.794, 0.0], [-6.065, 5.794, 0.0], [0.0, 0.0, 30.041]], "elements": ["O", "O", "O", "O", "O", "O", "O", "O", "Ga", "Ga", "Ga", "Ga", "Ga", "Ga", "Ga", "Ga", "O", "O", "O", "O", "O", "O", "O", "O", "Ga", "Ga", "Ga", "Ga", "Ga", "Ga", "Ga", "Ga", "O", "O", "O", "O", "O", "O", "O", "O", "O", "O", "O", "O", "O", "O", "O", "O", "Ga", "Ga", "Ga", "Ga", "Ga", "Ga", "Ga", "Ga", "O", "O", "O", "O", "O", "O", "O", "O", "Ga", "Ga", "Ga", "Ga", "Ga", "Ga", "Ga", "Ga", "O", "O", "O", "O", "O", "O", "O", "O", "Ag", "Ag", "Ag", "Ag", "Ag", "Ag", "Ag", "Ag", "Ag", "Ag", "Ag", "Ag", "Ag", "Ag", "Ag", "Ag", "Ag", "Ag", "Ag", "Ag", "Ag", "Ag", "Ag", "Ag", "Ag", "Ag", "Ag", "Ag", "Ag", "Ag", "Ag", "Ag", "Ag", "Ag", "Ag", "Ag"], "positions_angstrom": [[3.031, 5.622, 5.5], [-0.001, 5.622, 5.5], [-0.001, 11.416, 5.5], [-3.034, 5.622, 5.5], [3.034, 3.113, 5.521], [0.002, 3.113, 5.521], [0.002, 8.907, 5.521], [-3.031, 3.113, 5.521], [4.548, 4.37, 5.765], [1.515, 4.37, 5.765], [-4.549, 4.37, 5.765], [-1.517, 4.37, 5.765], [-3.031, 7.26, 6.404], [0.001, 1.465, 6.404], [0.001, 7.26, 6.404], [3.033, 7.26, 6.404], [-1.515, 7.25, 7.475], [1.517, 1.456, 7.475], [1.517, 7.25, 7.475], [-1.515, 1.456, 7.475], [4.549, 4.403, 7.658], [1.517, 4.403, 7.658], [-4.548, 4.403, 7.658], [-1.515, 4.403, 7.658], [3.033, 4.366, 8.669], [0.001, 4.366, 8.669], [0.001, 10.16, 8.669], [-3.032, 4.366, 8.669], [-1.516, 7.35, 9.451], [1.516, 1.556, 9.451], [1.516, 7.35, 9.451], [-1.516, 1.556, 9.451], [-3.032, 8.558, 9.529], [0.0, 2.764, 9.529], [-0.0, 8.558, 9.529], [3.032, 8.558, 9.529], [-3.032, 5.952, 9.618], [-0.0, 0.158, 9.618], [-0.0, 5.952, 9.618], [3.032, 5.952, 9.618], [-1.514, 7.119, 11.479], [-4.55, 7.12, 11.48], [1.52, 7.125, 11.484], [4.546, 7.126, 11.486], [4.55, 4.551, 11.564], [1.514, 4.55, 11.564], [-4.545, 4.545, 11.573], [-1.519, 4.544, 11.577], [3.031, 5.752, 11.621], [-0.002, 5.748, 11.622], [0.002, 11.544, 11.622], [-3.032, 5.748, 11.623], [-1.513, 8.725, 12.381], [1.512, 2.931, 12.384], [1.524, 8.723, 12.4], [-1.521, 2.928, 12.406], [-3.032, 8.69, 13.425], [0.002, 2.898, 13.449], [0.0, 8.692, 13.439], [3.032, 8.694, 13.473], [-3.032, 5.837, 13.626], [0.003, 0.05, 13.62], [-0.001, 5.842, 13.622], [3.031, 5.851, 13.617], [-1.515, 5.828, 14.659], [-4.548, 5.828, 14.659], [1.517, 5.824, 14.654], [4.549, 5.823, 14.649], [3.033, 2.923, 15.306], [0.01, 2.921, 15.335], [-0.01, 8.716, 15.322], [-3.034, 2.919, 15.366], [-1.527, 9.985, 15.576], [1.53, 4.193, 15.586], [1.498, 9.994, 15.608], [-1.505, 4.2, 15.608], [-1.524, 7.452, 15.609], [1.531, 1.655, 15.615], [1.5, 7.439, 15.626], [-1.504, 1.642, 15.625], [4.942, 10.509, 18.159], [7.006, 8.612, 18.253], [2.925, 12.452, 18.199], [2.908, 8.604, 18.32], [4.951, 6.716, 18.157], [0.895, 10.529, 18.165], [6.946, 12.495, 18.162], [8.984, 10.578, 18.191], [4.907, 14.41, 18.236], [4.939, 12.455, 20.304], [6.961, 10.562, 20.307], [8.99, 8.618, 20.353], [2.92, 10.547, 20.346], [4.96, 8.611, 20.344], [6.967, 6.666, 20.314], [0.872, 8.614, 20.345], [2.917, 6.674, 20.349], [4.942, 4.775, 20.297], [4.942, 10.542, 22.504], [6.964, 8.611, 22.504], [2.92, 12.474, 22.504], [2.92, 8.611, 22.504], [4.942, 6.68, 22.504], [0.899, 10.542, 22.504], [6.964, 12.474, 22.504], [8.985, 10.542, 22.504], [4.942, 14.405, 22.504], [4.942, 12.474, 24.541], [6.964, 10.542, 24.541], [8.985, 8.611, 24.541], [2.92, 10.542, 24.541], [4.942, 8.611, 24.541], [6.964, 6.68, 24.541], [0.899, 8.611, 24.541], [2.92, 6.68, 24.541], [4.942, 4.748, 24.541]]}, "structure_relaxed_by_DFT": {"cell_angstrom": [[6.065, 5.794, 0.0], [-6.065, 5.794, 0.0], [0.0, 0.0, 30.041]], "elements": ["O", "O", "O", "O", "O", "O", "O", "O", "Ga", "Ga", "Ga", "Ga", "Ga", "Ga", "Ga", "Ga", "O", "O", "O", "O", "O", "O", "O", "O", "Ga", "Ga", "Ga", "Ga", "Ga", "Ga", "Ga", "Ga", "O", "O", "O", "O", "O", "O", "O", "O", "O", "O", "O", "O", "O", "O", "O", "O", "Ga", "Ga", "Ga", "Ga", "Ga", "Ga", "Ga", "Ga", "O", "O", "O", "O", "O", "O", "O", "O", "Ga", "Ga", "Ga", "Ga", "Ga", "Ga", "Ga", "Ga", "O", "O", "O", "O", "O", "O", "O", "O", "Ag", "Ag", "Ag", "Ag", "Ag", "Ag", "Ag", "Ag", "Ag", "Ag", "Ag", "Ag", "Ag", "Ag", "Ag", "Ag", "Ag", "Ag", "Ag", "Ag", "Ag", "Ag", "Ag", "Ag", "Ag", "Ag", "Ag", "Ag", "Ag", "Ag", "Ag", "Ag", "Ag", "Ag", "Ag", "Ag"], "positions_angstrom": [[3.031, 5.622, 5.5], [-0.001, 5.622, 5.5], [-0.001, 11.416, 5.5], [-3.034, 5.622, 5.5], [3.034, 3.113, 5.521], [0.002, 3.113, 5.521], [0.002, 8.907, 5.521], [-3.031, 3.113, 5.521], [4.548, 4.37, 5.765], [1.515, 4.37, 5.765], [-4.549, 4.37, 5.765], [-1.517, 4.37, 5.765], [-3.031, 7.26, 6.404], [0.001, 1.465, 6.404], [0.001, 7.26, 6.404], [3.033, 7.26, 6.404], [-1.515, 7.25, 7.475], [1.517, 1.456, 7.475], [1.517, 7.25, 7.475], [-1.515, 1.456, 7.475], [4.549, 4.403, 7.658], [1.517, 4.403, 7.658], [-4.548, 4.403, 7.658], [-1.515, 4.403, 7.658], [3.033, 4.366, 8.669], [0.001, 4.366, 8.669], [0.001, 10.16, 8.669], [-3.032, 4.366, 8.669], [-1.516, 7.35, 9.451], [1.516, 1.556, 9.451], [1.516, 7.35, 9.451], [-1.516, 1.556, 9.451], [-3.032, 8.558, 9.529], [0.0, 2.764, 9.529], [0.0, 8.558, 9.529], [3.032, 8.558, 9.529], [-3.032, 5.952, 9.618], [0.0, 0.158, 9.618], [0.0, 5.952, 9.618], [3.032, 5.952, 9.618], [-1.515, 7.122, 11.448], [-4.552, 7.123, 11.449], [1.519, 7.13, 11.454], [4.545, 7.132, 11.456], [4.549, 4.54, 11.52], [1.513, 4.538, 11.521], [-4.546, 4.53, 11.531], [-1.52, 4.529, 11.534], [3.031, 5.744, 11.629], [-0.003, 5.739, 11.629], [0.002, 11.534, 11.629], [-3.032, 5.737, 11.631], [-1.511, 8.726, 12.381], [1.505, 2.931, 12.386], [1.526, 8.723, 12.413], [-1.526, 2.929, 12.419], [-3.034, 8.693, 13.398], [0.0, 2.901, 13.435], [-0.002, 8.694, 13.423], [3.03, 8.696, 13.47], [-3.032, 5.833, 13.578], [0.001, 0.05, 13.572], [-0.003, 5.841, 13.574], [3.03, 5.851, 13.572], [-1.516, 5.829, 14.631], [-4.55, 5.828, 14.629], [1.514, 5.827, 14.625], [4.548, 5.826, 14.622], [3.033, 2.925, 15.297], [0.011, 2.923, 15.345], [-0.014, 8.718, 15.328], [-3.036, 2.922, 15.394], [-1.532, 9.988, 15.515], [1.537, 4.196, 15.524], [1.488, 10.0, 15.553], [-1.498, 4.207, 15.557], [-1.533, 7.452, 15.545], [1.538, 1.655, 15.55], [1.486, 7.436, 15.572], [-1.496, 1.639, 15.574], [4.942, 10.524, 18.079], [6.98, 8.611, 18.156], [2.918, 12.467, 18.122], [2.92, 8.611, 18.195], [4.943, 6.704, 18.076], [0.899, 10.525, 18.081], [6.957, 12.499, 18.079], [8.978, 10.558, 18.111], [4.922, 14.408, 18.152], [4.941, 12.458, 20.205], [6.961, 10.564, 20.202], [8.985, 8.616, 20.244], [2.922, 10.547, 20.232], [4.956, 8.611, 20.235], [6.964, 6.663, 20.207], [0.88, 8.616, 20.234], [2.917, 6.679, 20.235], [4.939, 4.774, 20.198], [4.941, 10.544, 22.36], [6.962, 8.613, 22.36], [2.919, 12.476, 22.36], [2.919, 8.613, 22.36], [4.941, 6.682, 22.36], [0.898, 10.544, 22.36], [6.962, 12.476, 22.36], [8.984, 10.544, 22.36], [4.941, 14.407, 22.36], [4.941, 12.476, 24.397], [6.962, 10.544, 24.397], [8.984, 8.613, 24.397], [2.919, 10.544, 24.397], [4.941, 8.613, 24.397], [6.962, 6.682, 24.397], [0.898, 8.613, 24.397], [2.919, 6.682, 24.397], [4.941, 4.75, 24.397]]}, "run_times": ["search of a film's placings with PET-MAD (116 atoms): 53 s on 16 vCPUs (Intel Xeon).", "r²SCAN+rVV10 relaxation of a slab, 5 runs (36 to 116 atoms): 29 to 211 s each on 16 vCPUs (AMD EPYC).", "r²SCAN+rVV10 levels of a slab (116 atoms): 74 s on 16 vCPUs (AMD EPYC)."]}